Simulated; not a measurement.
{"formula": "LiRa4Bi3O12", "space_group": "Im-3m", "property": "electric field gradients and quadrupole couplings", "method": {"name": "r²SCAN", "program": "dft", "known_error": "In our tests on 74 crystals, 83 quadrupole couplings of various elements lay typically 10% from the measured ones, and within 25% four times in five, though small ones can be far off."}, "notes": ["The gradients are for atoms at rest. Vzz is the tensor's principal value of largest size. A coupling is the size of eQVzz/h, for the isotope's tabulated quadrupole moment Q (Stone, IAEA, INDC(NDS)-0833, 2021, and for Bi arXiv:2503.19488). A site's number counts its element's sites in the structure's order. The gradients are calculated with harder PAW data than usual, which can change the gradients at elements other than Bi by about a tenth.", "Spin–orbit coupling is left out, which can move the gradients at and beside Bi. In our tests it moved some heavy elements' by next to nothing, and Bi's in Bi₂Se₃ by over half.", "The remaining notes are on the crystal's structure and ground state.", "Nearly all the compounds of Ra from which the hull is built are copies of like elements' compounds, so a missing competing phase is likelier than usual."], "structure": {"cell": {"a": 8.614}, "sites": [["Li", "2a", 0, 0, 0], ["Ra", "8c", 0.25, 0.25, 0.25], ["Bi", "6b", 0, 0.5, 0.5], ["O", "12d", 0.25, 0, 0.5], ["O", "12e", 0.2652, 0, 0]], "relaxed_in": "r²SCAN", "starting_structure": "a guess, made by putting other elements into another crystal's structure, with its cell estimated from like compounds, by learned potentials and a fit to DFT's volumes"}, "values": {"sites": {"Li": {"Vzz_1e21_V_per_m2": 0.0}, "Ra": {"Vzz_1e21_V_per_m2": -4.18, "asymmetry": 0.0}, "Bi": {"Vzz_1e21_V_per_m2": -51.9, "asymmetry": 0.0, "Vzz_axis": "along ⟨100⟩ (towards a neighbouring O)", "isotope": "209Bi", "quadrupole_coupling_size_MHz": 530, "highest_NQR_line_MHz": 88.3}, "O1": {"Vzz_1e21_V_per_m2": 12.5, "asymmetry": 0.0, "isotope": "17O", "quadrupole_coupling_size_MHz": 7.71, "highest_NQR_line_MHz": 2.31}, "O2": {"Vzz_1e21_V_per_m2": 15.4, "asymmetry": 0.0, "isotope": "17O", "quadrupole_coupling_size_MHz": 9.53, "highest_NQR_line_MHz": 2.86}}}, "ground_state": {"method": "r²SCAN", "program": "dft", "energy_above_hull_meV_per_atom": 0, "magnetic_order": "none"}, "notes_on_the_results": {"notes": ["Among the atoms of Bi, Vzz lies along 3 different directions.", "By Löwdin's projections, Bi's p orbital along the axis of Vzz holds 0.57 electrons, and the two across it 0.56 each on average. These counts move charge from anions to cations, so they compare only between sites with like neighbours, and to about 0.03 electron. In our tests an imbalance of under 0.2 electron followed the gradient poorly.", "The remaining notes are on the crystal's structure and ground state.", "At its size, the gap in r²SCAN is typically 20 to 40% too narrow, by our tests, and can be under half the real one."]}, "run_times": {"this_property": ["r²SCAN single point with electric field gradients (20 atoms, 5×5×5 k-mesh, 800 eV cutoff): 42 s on 4 vCPUs (Intel Xeon).", "r²SCAN single point (20 atoms, 5×5×5 k-mesh): 29 s on 4 vCPUs (Intel Xeon).", "Together these used 4.7 vCPU-minutes."]}}